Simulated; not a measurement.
{"film": "amorphous La₂Hf₂O₇", "guest": "Os", "method": "Plane-wave PAW DFT in our DFT code, at Γ, in fixed periodic cells with one added atom of the guest. Many starts were proposed by a learned potential, and r²SCAN found every structure here, with a cutoff of 330 eV, coarse grids and a held total spin. Energies are single points at those structures, with a free spin and the program's search for lower electronic states, in r²SCAN, r²SCAN+rVV10 and PBEsol at 570 eV, and in HSE06 and DD-PBE0 at 510 eV. (The cutoffs are smooth, and the program's warnings quote their upper ends, 10% higher.) Another method may prefer another site, spin or path than r²SCAN's. DD-PBE0 is PBE0 with 1/ε∞ of exact exchange, here 0.24. A full shell with a wide gap was tested for a magnetic state only in r²SCAN. There is no spin–orbit coupling, and no thermal or zero-point term. A cell's highest filled and lowest empty Kohn–Sham levels are given where they lie at the guest, shifted for its images, which can put them outside the gap.", "cells": "The film is modelled by 6 periodic cells, with no surface, which were chosen from 8 for a low energy and a wide gap. First the learned potential PET-MAD-S 1.6 quenched them from the melt at a median rate of about 80 K/ps, with springs to keep hot anions from pairing. r²SCAN, in an earlier build of our DFT code, then aged each by keeping whichever of over 100 local disturbances lowered it, and r²SCAN+rVV10 relaxed it to zero stress. This record uses 2 of them.", "check_against_measurements": "We found no measured energy of solution or charge level to check these against. Ten ions' bonds in silica, two silicate glasses and As₂Se₃ were a mean of 3.7% from those in X-ray absorption, and mostly too long, which missed our mark of 3%. The measured ions have compensating charges nearby, which these lack, and six are in a glass of another composition.", "known_errors": "Cells scatter by a median 0.14 eV, and in 10 trials another seed's first search moved the stablest energy by a mean of 0.15 eV (each about 6% of a typical one), and at worst by 0.65 eV. In cells four times as large, 9 energies at charge +1 moved by a mean of 0.02 eV (about 1%), 16 at +2 by 0.10 eV (2%), and 10 at higher charges by 0.25 eV (5%), and at worst by 0.53 eV. About a tenth of charged sites have a potential that is centred away from the guest, and can be further off. VASP's r²SCAN, at the same structures, differed from 21 energies of solution by a mean of 0.04 eV (1.5%). A search twice as hard found a site over 0.1 eV lower for 16 of 81 charges, and ended that much higher for 3. Real films have rarer and deeper sites, and other defects, than a few small cells do, and their density may differ.", "film_alone": {"atoms_in_a_cell": {"Hf": 20, "La": 20, "O": 70}, "density_g_per_cm3": 7.73, "r²SCAN_permittivity_at_Γ_as_a_median_of_three_cells": {"static": 21.91, "optical": 4.13}, "gap_at_Γ_eV": {"r²SCAN": 4.1, "r²SCAN+rVV10": 4.03, "PBEsol": 3.6, "HSE06": 5.19, "DD-PBE0": 5.84}}, "definitions": "An energy of solution is that of moving one atom from its own crystal (hcp Os, relaxed in each semilocal method on a dense mesh), or from the vacuum, to the lowest site found in a cell. Any electrons go to or from the middle of that method's gap. A real contact sets another Fermi level, and each eV higher adds the charge × 1 eV, so a negative energy needn't mean that the metal dissolves. A charge is the whole cell's, and needn't be the guest's oxidation state. Its images are corrected by Kumagai and Oba's scheme. Charges from −1 to +4 were tried. A learned potential relaxed over 100 starts in a cell, in its voids and its bonds, and at each charge r²SCAN relaxed the lowest few and some others. In cell 1 r²SCAN also started from low sites found there for Co, Sb and Mg. In cell 2 r²SCAN also started from low sites found there for Ti, W and Cr. The guest replaces no atom, so a slow reaction with the film could end lower. A charge has values only if r²SCAN leaves no loose electron, hole or spin in the film in at least half of the cells, though the film's own bonds may take up or give a pair of electrons. A level under 0 or over the gap lies in a band. Two of the film's atoms count as bonded up to 0.33 Å over their covalent radii's sum, unless both are Si, Ge, B or P and they share two or more N, O or C neighbours. A bond is listed as broken or made only if their distance also changes by over 0.5 Å, and a metal's contacts with metals, Si or Ge aren't listed.", "stablest_charge_at_mid-gap": {"r²SCAN": "+2", "r²SCAN+rVV10": "+2", "PBEsol": "+2", "HSE06": "+2", "DD-PBE0": "+2"}, "its_mean_energy_of_solution_eV": {"from_its_crystal": {"r²SCAN": 3.39, "r²SCAN+rVV10": 3.23, "PBEsol": 3.67}, "from_the_free_atom": {"r²SCAN": -4.7, "r²SCAN+rVV10": -5.33, "PBEsol": -5.8, "HSE06": -4.43, "DD-PBE0": -4.46}}, "references'_moments_μB": {"the_free_atom": 4.0}, "mean_charge_levels_over_the_valence_edge_eV": {"r²SCAN": {"+4/+3": 1.32, "+3/+2": 1.89, "+2/0": 2.42, "0/−1": 3.06}, "r²SCAN+rVV10": {"+4/+3": 1.31, "+3/+2": 1.88, "+2/0": 2.41, "0/−1": 3.05}, "PBEsol": {"+4/+2": 1.49, "+2/0": 1.89, "0/−1": 3.08}, "HSE06": {"+4/+3": 2.06, "+3/+2": 2.55, "+2/0": 3.13, "0/−1": 3.93}, "DD-PBE0": {"+4/+3": 2.39, "+3/+2": 2.89, "+2/0": 3.47, "0/−1": 4.26}}, "methods_agree_on": {"the_stablest_charge": true, "the_sign_from_its_crystal": true, "the_sign_from_the_free_atom": true}, "by_charge": {"−1": {"mean_from_its_crystal_eV": {"r²SCAN": 5.13, "r²SCAN+rVV10": 5.05, "PBEsol": 5.14}, "mean_from_the_free_atom_eV": {"r²SCAN": -2.96, "r²SCAN+rVV10": -3.51, "PBEsol": -4.33, "HSE06": -2.03, "DD-PBE0": -2.03}, "r²SCAN_lowest_sites": {"cell 1": {"from_its_crystal_eV": 5.14, "charge_correction_in_that_eV": 0.08, "film's_bonds_changed": {"broken": {"La–O": 1}, "made": {"La–O": 1}}, "neighbours_Å": "O 1.98, O 2.10, La 2.85, La 4.01", "guest's_Bader_charge_e": -0.39, "cell's_moment_μB": 1.0, "guest's_Hirshfeld_moment_μB": 0.81, "highest_filled_level": {"over_the_film's_valence_edge_eV": 2.21, "share_on_the_guest": 0.64}, "lowest_empty_level": {"over_the_film's_valence_edge_eV": 3.46, "share_on_the_guest": 0.63}, "atoms_within_3.6_Å_of_the_guest_xyz": "O 1.28 1.43 0.48; O -1.62 -1.10 -0.78; Hf 2.81 0.22 -0.17; La 0.43 -1.34 -2.48; O -1.68 2.46 -0.72; Hf -2.53 0.69 -1.62; La -2.25 -1.34 1.66; O -1.63 0.77 2.54; La 0.71 1.52 2.89; Hf -2.24 2.24 1.30; O -1.28 0.69 -3.10"}, "cell 2": {"from_its_crystal_eV": 5.11, "charge_correction_in_that_eV": 0.11, "film's_bonds_changed": {"broken": {"Hf–O": 1, "La–O": 5}, "made": {"Hf–O": 1, "La–O": 2}}, "neighbours_Å": "O 1.97, O 2.01, O 2.53, Hf 2.62", "guest's_Bader_charge_e": -0.35, "cell's_moment_μB": 1.0, "guest's_Hirshfeld_moment_μB": 0.76, "highest_filled_level": {"over_the_film's_valence_edge_eV": 1.71, "share_on_the_guest": 0.52}, "lowest_empty_level": {"over_the_film's_valence_edge_eV": 3.03, "share_on_the_guest": 0.58}, "atoms_within_3.6_Å_of_the_guest_xyz": "O 1.03 1.46 0.84; O -1.14 -1.29 -1.04; O 1.38 0.86 -1.94; Hf -2.41 -0.70 0.78; Hf 0.15 -0.83 -2.67; Hf -0.65 2.23 1.91; La 1.83 -0.56 2.39; Hf 2.61 1.77 -0.46; La 0.00 -3.16 0.46; O -2.58 1.34 1.46; O -1.18 3.14 0.01; O -1.24 0.60 -3.17; O 1.40 -2.48 -2.08; O 0.59 1.25 3.25; O 3.56 0.20 0.42"}}}, "0": {"mean_from_its_crystal_eV": {"r²SCAN": 4.12, "r²SCAN+rVV10": 4.02, "PBEsol": 3.85}, "mean_from_the_free_atom_eV": {"r²SCAN": -3.97, "r²SCAN+rVV10": -4.55, "PBEsol": -5.61, "HSE06": -3.37, "DD-PBE0": -3.36}, "r²SCAN_lowest_sites": {"cell 1": {"from_its_crystal_eV": 4.25, "film's_bonds_changed": {"broken": {"La–O": 2}}, "neighbours_Å": "O 2.13, O 2.13, O 2.14, O 2.19, Hf 2.69, La 2.89", "guest's_Bader_charge_e": 0.17, "cell's_moment_μB": 0, "highest_filled_level": {"over_the_film's_valence_edge_eV": 2.02, "share_on_the_guest": 0.62}, "atoms_within_3.6_Å_of_the_guest_xyz": "O -1.63 -0.94 -0.99; O 0.56 -1.91 0.78; O -0.97 1.63 -0.99; O 1.60 1.27 0.78; Hf 2.02 -0.69 1.64; O -2.30 -0.35 1.55; Hf -2.71 0.77 -0.14; La -0.18 -0.34 -2.87; Hf 2.73 1.08 -1.06; La -0.15 2.68 1.64; O 3.17 -0.73 -0.12; La -1.87 -2.72 0.52; Hf -1.23 -0.46 3.31; O 0.87 -0.77 3.38; O 2.09 0.58 -2.87"}, "cell 2": {"from_its_crystal_eV": 3.99, "film's_bonds_changed": "none", "neighbours_Å": "O 2.07, O 2.10, O 2.12, O 2.19, Hf 2.71", "guest's_Bader_charge_e": 0.13, "cell's_moment_μB": 0, "highest_filled_level": {"over_the_film's_valence_edge_eV": 1.74, "share_on_the_guest": 0.59}, "atoms_within_3.6_Å_of_the_guest_xyz": "O -1.18 -1.28 -1.12; O -0.72 -1.13 1.62; O 0.93 0.53 -1.83; O 0.95 1.31 1.48; Hf 2.21 1.50 -0.43; Hf -2.55 -0.86 0.57; Hf -0.96 2.13 1.47; La 1.68 -0.95 2.26; Hf -0.05 -1.14 -2.85; O 3.23 -0.07 0.37; O -2.85 1.12 1.18; La -0.21 -3.32 0.30; O -1.53 3.06 -0.22"}}}, "+1": {"mean_from_its_crystal_eV": {"r²SCAN": 3.79, "r²SCAN+rVV10": 3.67, "PBEsol": 3.8}, "mean_from_the_free_atom_eV": {"r²SCAN": -4.3, "r²SCAN+rVV10": -4.9, "PBEsol": -5.66, "HSE06": -3.87, "DD-PBE0": -3.88}, "r²SCAN_lowest_sites": {"cell 1": {"from_its_crystal_eV": 3.61, "charge_correction_in_that_eV": 0.06, "film's_bonds_changed": "none", "neighbours_Å": "O 2.01, O 2.07, O 2.11, O 2.12, Hf 2.65, La 2.94", "guest's_Bader_charge_e": 0.67, "cell's_moment_μB": 1.0, "guest's_Hirshfeld_moment_μB": 0.79, "highest_filled_level": {"over_the_film's_valence_edge_eV": 1.91, "share_on_the_guest": 0.61}, "lowest_empty_level": {"over_the_film's_valence_edge_eV": 3.17, "share_on_the_guest": 0.62}, "atoms_within_3.6_Å_of_the_guest_xyz": "O 0.23 1.56 1.24; O -1.98 -0.47 0.37; O -0.06 -1.75 -1.17; O 1.89 0.39 -0.86; Hf 1.94 -1.74 -0.46; La -1.78 -0.27 -2.33; O 2.71 -0.83 1.33; La -1.00 -2.69 1.36; O -0.06 1.37 -3.01; La 1.90 2.88 -0.19; La -1.85 2.69 1.15; O -2.49 2.04 -1.50"}, "cell 2": {"from_its_crystal_eV": 3.97, "charge_correction_in_that_eV": 0.04, "film's_bonds_changed": "none", "neighbours_Å": "O 2.00, O 2.05, O 2.06, O 2.15", "guest's_Bader_charge_e": 0.53, "cell's_moment_μB": 1.0, "guest's_Hirshfeld_moment_μB": 0.71, "highest_filled_level": {"over_the_film's_valence_edge_eV": 1.29, "share_on_the_guest": 0.58}, "lowest_empty_level": {"over_the_film's_valence_edge_eV": 2.38, "share_on_the_guest": 0.58}, "atoms_within_3.6_Å_of_the_guest_xyz": "O -0.65 -1.13 1.51; O 0.86 0.55 -1.78; O -1.12 -1.30 -1.14; O 0.93 1.32 1.41; Hf 2.30 1.49 -0.50; Hf -2.58 -0.93 0.54; Hf -0.93 2.19 1.52; La 1.75 -0.99 2.22; Hf -0.04 -1.15 -2.92; O -2.77 1.08 1.15; O 3.27 -0.09 0.34; O -1.46 3.01 -0.24; La -0.19 -3.38 0.24"}}}, "+2": {"mean_from_its_crystal_eV": {"r²SCAN": 3.39, "r²SCAN+rVV10": 3.23, "PBEsol": 3.67}, "mean_from_the_free_atom_eV": {"r²SCAN": -4.7, "r²SCAN+rVV10": -5.33, "PBEsol": -5.8, "HSE06": -4.43, "DD-PBE0": -4.46}, "r²SCAN_lowest_sites": {"cell 1": {"from_its_crystal_eV": 3.58, "charge_correction_in_that_eV": 0.28, "film's_bonds_changed": "none", "neighbours_Å": "O 1.94, O 2.01, O 2.03, O 2.09", "guest's_Bader_charge_e": 1.03, "cell's_moment_μB": 2.0, "guest's_Hirshfeld_moment_μB": 1.44, "highest_filled_level": {"over_the_film's_valence_edge_eV": 1.11, "share_on_the_guest": 0.58}, "lowest_empty_level": {"over_the_film's_valence_edge_eV": 2.33, "share_on_the_guest": 0.59}, "atoms_within_3.6_Å_of_the_guest_xyz": "O 0.27 1.52 1.18; O -1.93 -0.46 0.34; O -0.05 -1.68 -1.13; O 1.85 0.41 -0.89; Hf 1.98 -1.74 -0.50; La -1.80 -0.24 -2.47; O 2.70 -0.82 1.28; La -1.01 -2.76 1.40; O -0.05 1.36 -3.05; La -1.84 2.71 1.14; La 1.96 2.92 -0.22; O -2.47 2.03 -1.54"}, "cell 2": {"from_its_crystal_eV": 3.2, "charge_correction_in_that_eV": 0.1, "film's_bonds_changed": {"broken": {"Hf–O": 1, "La–O": 22}, "made": {"Hf–O": 3, "La–O": 20}}, "neighbours_Å": "O 1.90, O 2.01, O 2.08, O 2.09", "guest's_Bader_charge_e": 1.0, "cell's_moment_μB": 2.0, "guest's_Hirshfeld_moment_μB": 1.45, "highest_filled_level": {"over_the_film's_valence_edge_eV": 1.46, "share_on_the_guest": 0.65}, "lowest_empty_level": {"over_the_film's_valence_edge_eV": 3.18, "share_on_the_guest": 0.55}, "atoms_within_3.6_Å_of_the_guest_xyz": "O 1.07 1.45 0.59; O -1.52 -1.26 -0.36; O 0.82 0.51 -1.84; O -0.50 -0.30 2.01; La -1.10 2.74 0.65; Hf -0.86 1.64 -2.50; Hf 0.86 -1.80 2.50; O 2.88 -1.32 -0.53; Hf -2.54 -1.16 1.61; O -2.46 1.85 -1.17; Hf 2.45 -0.62 -2.38; O -1.41 -0.20 -3.26"}}}, "+3": {"mean_from_its_crystal_eV": {"r²SCAN": 3.55, "r²SCAN+rVV10": 3.37, "PBEsol": 4.04}, "mean_from_the_free_atom_eV": {"r²SCAN": -4.53, "r²SCAN+rVV10": -5.2, "PBEsol": -5.43, "HSE06": -4.39, "DD-PBE0": -4.43}, "r²SCAN_lowest_sites": {"cell 1": {"from_its_crystal_eV": 3.58, "charge_correction_in_that_eV": 0.43, "film's_bonds_changed": {"broken": {"Hf–O": 1, "La–O": 4}, "made": {"La–O": 4}}, "neighbours_Å": "O 1.92, O 1.97, O 1.99, O 2.05, La 3.12, La 3.64", "guest's_Bader_charge_e": 1.43, "cell's_moment_μB": 3.0, "guest's_Hirshfeld_moment_μB": 2.11, "highest_filled_level": {"over_the_film's_valence_edge_eV": 0.88, "share_on_the_guest": 0.5}, "lowest_empty_level": {"over_the_film's_valence_edge_eV": 2.28, "share_on_the_guest": 0.64}, "atoms_within_3.6_Å_of_the_guest_xyz": "O 1.86 0.43 0.19; O -1.88 -0.53 0.25; O 0.36 -1.24 1.51; O -0.17 1.28 -1.60; La -0.80 2.81 1.08; O -0.50 -2.73 -1.61; Hf 2.40 -0.66 2.04; La 0.97 -3.41 -0.06"}, "cell 2": {"from_its_crystal_eV": 3.52, "charge_correction_in_that_eV": 0.38, "film's_bonds_changed": {"broken": {"Hf–O": 2, "La–O": 23}, "made": {"Hf–O": 3, "La–O": 20}}, "neighbours_Å": "O 1.89, O 1.96, O 1.99, O 2.00", "guest's_Bader_charge_e": 1.41, "cell's_moment_μB": 3.0, "guest's_Hirshfeld_moment_μB": 2.08, "highest_filled_level": {"over_the_film's_valence_edge_eV": 0.86, "share_on_the_guest": 0.48}, "lowest_empty_level": {"over_the_film's_valence_edge_eV": 1.98, "share_on_the_guest": 0.62}, "atoms_within_3.6_Å_of_the_guest_xyz": "O 1.01 1.49 0.56; O -0.50 -0.26 1.88; O 0.67 0.41 -1.82; O -1.53 -1.22 -0.41; O 2.76 -1.30 -0.60; La -1.17 2.85 0.58; Hf 0.84 -1.81 2.46; Hf -2.60 -1.15 1.57; Hf -0.93 1.71 -2.61; O -2.47 1.87 -1.23; Hf 2.40 -0.59 -2.47"}}}, "+4": {"mean_from_its_crystal_eV": {"r²SCAN": 4.28, "r²SCAN+rVV10": 4.07, "PBEsol": 4.28}, "mean_from_the_free_atom_eV": {"r²SCAN": -3.81, "r²SCAN+rVV10": -4.49, "PBEsol": -5.18, "HSE06": -3.86, "DD-PBE0": -3.9}, "r²SCAN_lowest_sites": {"cell 1": {"from_its_crystal_eV": 4.27, "charge_correction_in_that_eV": 1.1, "film's_bonds_changed": {"broken": {"Hf–O": 1, "La–O": 3}, "made": {"La–O": 5}}, "neighbours_Å": "O 1.86, O 1.90, O 2.05, O 2.06, O 2.07", "guest's_Bader_charge_e": 1.81, "cell's_moment_μB": 2.0, "guest's_Hirshfeld_moment_μB": 1.32, "highest_filled_level": {"over_the_film's_valence_edge_eV": 0.85, "share_on_the_guest": 0.57}, "lowest_empty_level": {"over_the_film's_valence_edge_eV": 1.89, "share_on_the_guest": 0.58}, "atoms_within_3.6_Å_of_the_guest_xyz": "O 0.95 -1.58 0.29; O 0.52 1.49 -1.06; O -1.63 1.11 0.57; O -1.23 -0.50 -1.58; O 1.19 0.51 1.61; Hf -2.85 -0.63 -0.30; O -1.95 -2.34 0.45; Hf 2.79 -0.72 1.18; O 3.03 -0.18 -0.80; La 0.88 2.85 1.26; La 0.20 -2.97 -1.50; Hf 2.60 1.57 -1.80"}, "cell 2": {"from_its_crystal_eV": 4.3, "charge_correction_in_that_eV": 0.8, "film's_bonds_changed": {"broken": {"Hf–O": 2, "La–O": 22}, "made": {"Hf–O": 3, "La–O": 20}}, "neighbours_Å": "O 1.75, O 1.78, O 1.99, O 2.06", "guest's_Bader_charge_e": 1.66, "cell's_moment_μB": 0, "highest_filled_level": {"over_the_film's_valence_edge_eV": 0.09, "share_on_the_guest": 0.56}, "lowest_empty_level": {"over_the_film's_valence_edge_eV": 1.38, "share_on_the_guest": 0.52}, "atoms_within_3.6_Å_of_the_guest_xyz": "O 0.92 1.37 0.58; O -1.34 -1.09 -0.41; O 0.69 0.45 -1.81; O -0.53 -0.30 1.96; O 2.76 -1.33 -0.61; Hf 0.82 -1.83 2.46; La -1.31 2.85 0.58; Hf -0.96 1.66 -2.61; O -2.50 1.80 -1.23; Hf -2.64 -1.18 1.71; Hf 2.38 -0.63 -2.48"}}}}, "run_times": ["the guest's starting places, by geometry alone, 2 runs: 8 s each on 4 vCPUs (AMD EPYC 9755).", "relaxations with a learned potential, and not DFT, 24 runs (111 atoms): 3 to 14 s each on one shared H100.", "relaxations at each charge, in r²SCAN at the searches' cutoff, in our DFT code, 2 runs (111 atoms): 504 to 586 s each on one H100.", "relaxations at each charge, in r²SCAN at the searches' cutoff, in our DFT code, 13 runs (111 atoms): 2,340 to 5,923 s each on 4 vCPUs (AMD EPYC 9755).", "relaxations of the film with the guest taken out, in r²SCAN at the searches' cutoff, in our DFT code, 6 runs (110 atoms): 523 to 2,445 s each on 4 vCPUs (AMD EPYC 9755).", "single points in r²SCAN, with the search for lower states, in our DFT code, 6 runs (110 atoms): 293 to 743 s each on 8 vCPUs (AMD EPYC 9755).", "single points in r²SCAN, then r²SCAN+rVV10, then PBEsol, with the search for lower states, in our DFT code, 14 runs (110 to 111 atoms): 383 to 915 s each on 8 vCPUs (AMD EPYC 9755, Intel Xeon).", "single points in HSE06, then DD-PBE0, with the search for lower states, in our DFT code, 14 runs (110 to 111 atoms): 18 to 67 s each on one H100.", "the free atom in r²SCAN, in our DFT code (1 atoms): 30 s on 8 vCPUs (AMD EPYC).", "the free atom in r²SCAN+rVV10, in our DFT code (1 atoms): 38 s on 8 vCPUs (AMD EPYC).", "the free atom in PBEsol, in our DFT code (1 atoms): 22 s on 8 vCPUs (AMD EPYC).", "the free atom in HSE06, in our DFT code (1 atoms): 49 s on 8 vCPUs (AMD EPYC).", "the free atom in DD-PBE0, in our DFT code (1 atoms): 73 s on 8 vCPUs (AMD EPYC 9755).", "the guest's own crystal, relaxed in r²SCAN, in our DFT code (2 atoms): 19 s on 8 vCPUs (AMD EPYC).", "the guest's own crystal, relaxed in r²SCAN+rVV10, in our DFT code (2 atoms): 22 s on 8 vCPUs (AMD EPYC).", "the guest's own crystal, relaxed in PBEsol, in our DFT code (2 atoms): 13 s on 8 vCPUs (AMD EPYC)."]}